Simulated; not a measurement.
{"formula": "Y8CAs3Se3", "space_group": "R-3m", "property": "orbital make-up of the electronic states", "method": {"name": "r²SCAN+rVV10, with Löwdin's projections of the states", "program": "our DFT code", "known_error": "In our tests on 61 crystals, our DFT code and VASP agreed within 0.05 eV on a centre and 1 point on a share nine times in ten, but another choice of orbitals often changes a share by 10 to 60% of itself, and typically moves a centre by 0.1 eV, or by 0.3 for an early metal's d and 0.7 for a metal's p."}, "notes": ["Our DFT code projects the states on free atoms' orbitals, made orthogonal by Löwdin's method, and our own script averages over energy, so counts and shares are approximate.", "A shell's centre is the mean energy of the middle 80% of its filled states, over all its element's atoms, and its marks are the means around their 10% and 90% points. Its count includes its share of the bonds, so a formally empty shell has one too.", "Energies are from the Fermi level, and states are counted down to −17 eV. A shell may have gaps between its marks, so its centre is a mean and needn't be a level. Weight in a distant band can pull a mark far out, and the centre too.", "Densities of states are of both spins, and are converged to about 5%, except beside narrow peaks and in dips. Those at the Fermi level are averaged over about 0.1 eV, so beside a steep edge they take in its tail.", "The rest of the states lies in shells that aren't named, such as most elements' outer s, or in no orbital, as between the atoms. Most metals' empty p shells aren't projected on, so their neighbours' counts and shares take in part of that weight.", "The d shell of Y is wide enough to take in part of the neighbours' states, so its weight in the filled states and at the Fermi level can be too high.", "These states are calculated without spin–orbit coupling, which would split Se 4p."], "values": {"filled_shells": {"Y 4d": {"electrons_per_atom": 2.0, "centre_eV": null, "lower_mark_eV": null, "upper_mark_eV": -0.3}, "C 2p": {"electrons_per_atom": 3.4, "centre_eV": -2.3, "lower_mark_eV": -3.0, "upper_mark_eV": -2.1}, "As 4s": {"electrons_per_atom": 1.5, "centre_eV": -11.28, "lower_mark_eV": -11.5, "upper_mark_eV": -10.8}, "As 4p": {"electrons_per_atom": 3.9, "centre_eV": -3.15, "lower_mark_eV": -4.4, "upper_mark_eV": -2.3}, "Se 4p": {"electrons_per_atom": 4.6, "centre_eV": -4.82, "lower_mark_eV": -5.7, "upper_mark_eV": -3.4}}, "states_at_the_fermi_level_per_eV_per_atom": 0.48, "mean_states_per_eV_per_atom_in_ranges_from_the_fermi_level": {"−1.5 to 0 eV": 0.22, "−0.3 to 0 eV": 0.53, "0 to 0.3 eV": 0.46, "0 to 1.5 eV": 0.43}, "shares_at_the_fermi_level_percent": {"Y 4d": 84, "As 4p": 4, "Se 4p": 3, "C 2p": 1, "the rest": 8}, "states_at_the_fermi_level_per_eV_per_atom_of_its_element": {"Y 4d": 0.76, "C 2p": 0.042, "As 4s": 0.003, "As 4p": 0.092, "Se 4p": 0.077}}, "structure": {"cell": {"a": 8.068, "c": 19.684}, "sites": [["Y", "6c", 0, 0, 0.2461], ["Y", "18h", 0.1487, 0.8513, 0.0768], ["C", "3a", 0, 0, 0], ["As", "9d", 0.5, 0, 0.5], ["Se", "9e", 0.5, 0, 0]], "relaxed_in": "r²SCAN+rVV10", "starting_structure": "a calculated one from the Alexandria database"}, "ground_state": {"method": "r²SCAN+rVV10", "program": "our DFT code", "energy_above_hull_meV_per_atom": 67, "magnetic_order": "none"}, "notes_on_the_results": {"notes": ["Part of Y 4d lies far down, among the s bands, which pull its lower mark down to −9.2 eV, and can pull its centre too, which comes out at −3.16 eV, so neither is given as a value.", "Within 1.5 eV of the Fermi level the density of states, per eV and atom and averaged over about 0.1 eV, is highest (0.67) at +1.20 eV. Unaveraged, it is under 0.002, as in a gap or a very light band, from about −1.82 to −1.17 eV."]}, "run_times": {"this_property": ["Our DFT code, r²SCAN+rVV10 single point with density of states (15 atoms, 6×6×6 k-mesh, 10×10×10 k-mesh for the density of states): 74 s on 16 vCPUs (Intel Xeon)."]}}